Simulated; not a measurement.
{"formula": "CaNi(CO3)2", "space_group": "R-3", "property": "effective masses", "method": {"name": "r²SCAN+U without spin–orbit coupling or phonons, as the bare bands' conductivity masses, averaged over each edge's carriers at 300 K", "program": "The DFT code and BoltzTraP2 26.3.1"}, "notes": ["A carrier's mass is the harmonic mean over directions.", "The distance to the next band is the least at one k-point, among the states within 0.1 eV of the edge.", "A density-of-states mass is that of one band with both spins which would hold as many carriers.", "The moments are held in their order, which a real crystal may have lost at 300 K. Another order, even of nearly the same energy, can halve or double a heavy mass.", "These masses can depend strongly on the U, and with the same U two codes differed by a quarter in one of our tests. Real carriers in such a crystal may hop as small polarons, which are left out.", "Coordinates of k are in the reciprocal axes of the conventional cell.", "The remaining notes are on the crystal's structure and ground state.", "In our tests on oxides of divalent Mn or Ni, the gap in r²SCAN with a U was mostly too narrow, by up to 1.8 eV.", "r²SCAN+U can choose the wrong magnetic order, or give one to a crystal that really has none."], "caution": "Some of these results are doubtful; see the notes after them.", "structure": {"cell": {"a": 4.787, "c": 15.904}, "sites": [["Ca", "3a", 0, 0, 0], ["Ni", "3b", 0, 0, 0.5], ["C", "6c", 0, 0, 0.2412], ["O", "18f", 0.0294, 0.282, 0.2428]], "relaxed_in": "r²SCAN+U (U = 2.4 eV on Ni)", "starting_structure": "a calculated one from the Alexandria database"}, "values": {"electron_mass_mₑ": 5.0, "electron_masses_by_direction_mₑ": {"in the ab plane": 3.8, "along c": 14}, "electron_density_of_states_mass_mₑ": 7.5, "effective_density_of_conduction_states_at_300_K_per_cm3": 5.2e+20, "conduction_bottom_at": "zone-boundary point k = (0, 0.5, 1)", "distance_to_the_next_conduction_band_of_its_spin_eV": 0.2, "distance_to_the_conduction_bottom_of_the_other_spin_eV": 1.29, "hole_mass_mₑ": 2.5, "hole_masses_by_direction_mₑ": {"in the ab plane": 1.9, "along c": 5.9}, "hole_density_of_states_mass_mₑ": 3.7, "effective_density_of_valence_states_at_300_K_per_cm3": 1.8e+20, "valence_top_at": "zone-boundary point k = (0.5, 0, 0.5)", "distance_to_the_next_valence_band_of_its_spin_eV": 0.28, "distance_to_the_valence_top_of_the_other_spin_eV": 0.45}, "ground_state": {"method": "r²SCAN+U", "program": "dft", "energy_above_hull_meV_per_atom": 3, "magnetic_order": "ferromagnetic", "kind_of_order_is_decided_in_this_method": false}, "notes_on_the_results": {"notes": ["The remaining notes are on the crystal's structure and ground state.", "The magnetic order is undecided, since the lowest states are too close to rank with confidence.", "The gap depends on the order: in r²SCAN+U and on the same k-points, another state, with opposed spins and no net moment, has a gap that is 0.10 eV wider."], "on_the_method": {"known_error": "We have no test on magnets or on bands as narrow as its electrons', whose masses depend strongly on the functional and the U, and whose real carriers often hop as small polarons."}}, "run_times": {"this_property": ["r²SCAN+U single point with band energies, 5 runs (10 atoms, 8×8×8 k-mesh, spin-polarised): from 8 s (bands at 297 k-points) to 20 s (bands at 320 k-points) on 16 vCPUs (AMD EPYC), summing to 71 s.", "BoltzTraP2, band interpolation and Boltzmann transport (10 atoms, 6 bands, 632 irreducible k-points): 11 s on 4 vCPUs (AMD EPYC).", "Together these used 20 vCPU-minutes."]}}